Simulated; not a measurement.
{"formula": "La5IrS4", "space_group": "I4/mmm", "property": "Bader charges", "method": {"name": "r²SCAN+rVV10, with Bader's analysis of the density", "program": "our DFT code", "known_error": "In our tests on over 100 crystals, our DFT code's and VASP's mean charges of an element differed by 0.01 e in the median, and by about 0.3 e at most, in perchlorates, where our DFT code's match a calculation with all the electrons."}, "notes": ["Sites are numbered by element in the order of the structure's list, and are given only where an element's atoms differ by 0.05 e or more.", "A Bader charge is not an oxidation state: in a salt it's usually smaller, and in an alloy it also counts how the atoms share the space.", "Our own script averages the atoms' charges, and gives any maximum of the density on a bond between two like atoms of a non-metal or metalloid to those atoms.", "Electrons between the atoms, as in an electride, count as an atom's unless the density has a maximum there.", "The values leave out spin–orbit coupling."], "structure": {"cell": {"a": 4.173, "c": 29.325}, "sites": [["La", "2a", 0, 0, 0], ["La", "4e", 0, 0, 0.202], ["La", "4e", 0, 0, 0.4032], ["Ir", "2b", 0, 0, 0.5], ["S", "4e", 0, 0, 0.1018], ["S", "4e", 0, 0, 0.3023]], "relaxed_in": "r²SCAN+rVV10", "starting_structure": "a calculated one from the Alexandria database"}, "values": {"mean_charges_e": {"La": 1.58, "Ir": -1.78, "S": -1.53}, "charges_of_unlike_sites_e": {"La1": 1.5, "La2": 1.58, "La3": 1.61, "S1": -1.48, "S2": -1.57}, "mean_basin_volumes_Å3": {"La": 22.2, "Ir": 31.9, "S": 28.1}}, "ground_state": {"method": "r²SCAN+rVV10", "program": "our DFT code", "energy_above_hull_meV_per_atom": 20, "magnetic_order": "none"}, "run_times": {"this_property": ["Our DFT code, r²SCAN+rVV10 single point with Bader charges (10 atoms, 400 k-points): 30 s on 4 vCPUs (AMD EPYC)."]}}